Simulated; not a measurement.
{"formula": "Rh2Pt2Zn", "space_group": "C2/m", "property": "band gap", "method": {"name": "HSE06, without phonons or spin–orbit coupling", "program": "dft", "known_error": "In our tests HSE06 closed several narrow gaps, of up to 0.3 eV, and an optical one of 0.75 eV. A zero can also be false where the real crystal has a lower symmetry."}, "structure": {"cell": {"a": 8.617, "b": 3.858, "c": 6.071, "beta": 135}, "sites": [["Rh", "4i", 0.1936, 0, 0.8003], ["Pt", "4i", 0.3987, 0, 0.6026], ["Zn", "2a", 0, 0, 0]], "relaxed_in": "r²SCAN", "starting_structure": "a calculated one from the Alexandria database"}, "values": {"band_gap_eV": 0.0, "band_gap_with_spin_orbit_eV": null}, "ground_state": {"method": "r²SCAN", "program": "dft", "energy_above_hull_meV_per_atom": 44, "band_gap_eV": 0.0, "band_gap_with_spin_orbit_eV": 0.0, "magnetic_order": "none"}, "notes_on_the_results": {"notes": ["HSE06 with spin–orbit coupling wasn't run, since so plain a metal would have no gap with it either."]}, "run_times": {"this_property": ["HSE06 single point with band energies (5 atoms, 245 k-points, bands at 14 k-points): 13 s on 16 vCPUs (AMD EPYC)."]}}